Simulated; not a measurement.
{"formula": "OsSe2", "space_group": "Pa-3", "property": "relaxed structure and ground state", "method": {"name": "AM05", "program": "VASP 6.6.1", "in_general": "The crystal is relaxed with density functional theory in VASP, a plane-wave PAW code, using AM05, a GGA functional, with spin. DFT starts from a learned potential's guess (PET-MAD or PET-OMat) where that lies near the starting structure, and from the starting structure too where the guess goes far. A few collinear magnetic orders are tried wherever a moment survives, and the relaxation keeps the starting symmetry unless such an order lowers it. All this is at 0 K, for perfectly ordered crystals, without zero-point energy, spin–orbit coupling, a Hubbard U or long-range dispersion forces. VASP gives the energies, forces and stresses, and our own optimiser moves the atoms and the cell, with the stress corrected for the finite cutoff."}, "structure": {"cell": {"a": 5.928}, "sites": [["Os", "4a", 0, 0, 0], ["Se", "8c", 0.3775, 0.3775, 0.3775]], "relaxed_in": "AM05", "starting_structure": "a measured one from the Crystallography Open Database", "before_relaxation": {"space_group": "Pa-3", "cell": {"a": 5.946}, "sites": [["Os", "4a", 0, 0, 0], ["Se", "8c", 0.382, 0.382, 0.382]]}}, "values": {"volume_Å3_per_atom": 17.36, "density_g_per_cm3": 11.1, "formation_energy_eV_per_atom": -0.211, "band_gap_eV": 0.0, "magnetic_order": "none"}, "measured": ["Measured at an unlisted temperature: a = 5.946 Å (Stassen and Heyding, Canadian Journal of Chemistry, 1968; COD 9012407). The relaxed volume is 0.9% smaller. In the measured cell, the relaxed fractional coordinates put every atom within 0.05 Å of its measured place. One Se atom's nearest Se in the measured crystal lies at 2.43 Å, and in the relaxed one those two lie 2.52 Å apart. Either the calculation or the measurement may be at fault, since published coordinates are often much less sure than the cell."], "notes_on_the_results": {"notes": ["Relaxed OsSe₂: space group Pa-3, 12 atoms in the primitive cell, 17.36 Å³ per atom, 11.10 g/cm³", "Neighbours: Os has 6 Se at 2.46 Å [OsSe₆ octahedron, angles 85 to 95°]. Se has 3 Os at 2.46 Å and 1 Se at 2.52 Å.", "Formation energy: −0.211 eV per atom, from hcp Os (space group P6_3/mmc) and trigonal Se (space group P3_121).", "Magnetism: no moments. No lower state came from starting with parallel spins.", "Band gap (AM05): none, as the valence and conduction bands overlap, by at least 0.27 eV. The density of states at the Fermi level, averaged over about 0.1 eV, is 0.05 per eV per atom."]}, "run_times": {"this_calculation": ["VASP, AM05 single point, 4 runs (12 atoms): from 16 s (3×3×3 k-mesh, spin-polarised, light settings) to 34 s (108 k-points, spin-polarised, light settings) on 16 vCPUs, summing to 99 s.", "The learned potential PET-OMat, finite-difference Hessian to precondition DFT's relaxation (12 atoms): 12 s on 4 vCPUs (AMD EPYC).", "VASP, AM05 relaxation (12 atoms, 5×5×5 k-mesh, 4 steps): 74 s on 16 vCPUs (Intel Xeon).", "VASP, AM05 single point with band energies (12 atoms, 250 k-points, bands at 130 k-points): 2.0 min on 16 vCPUs (Intel Xeon).", "Together these used 79 vCPU-minutes."]}}